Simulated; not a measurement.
{"film": "amorphous HfAl₂O₅", "guest": "Re", "method": "Plane-wave PAW DFT in our DFT code, at Γ, in fixed periodic cells with one added atom of the guest. Many starts were proposed by a learned potential, and r²SCAN found every structure here, with a cutoff of 330 eV, coarse grids and a held total spin. Energies are single points at those structures, with a free spin and the program's search for lower electronic states, in r²SCAN, r²SCAN+rVV10 and PBEsol at 570 eV, and in HSE06 and DD-PBE0 at 510 eV. (The cutoffs are smooth, and the program's warnings quote their upper ends, 10% higher.) Another method may prefer another site, spin or path than r²SCAN's. DD-PBE0 is PBE0 with 1/ε∞ of exact exchange, here 0.3. A full shell with a wide gap was tested for a magnetic state only in r²SCAN. There is no spin–orbit coupling, and no thermal or zero-point term. A cell's highest filled and lowest empty Kohn–Sham levels are given where they lie at the guest, shifted for its images, which can put them outside the gap.", "cells": "The film is modelled by 6 periodic cells, with no surface, which were chosen from 8 for a low energy and a wide gap. First the learned potential PET-MAD-S 1.6 quenched them from the melt at a median rate of about 70 K/ps, with springs to keep hot anions from pairing. r²SCAN, in an earlier build of our DFT code, then aged each by keeping whichever of over 100 local disturbances lowered it, and r²SCAN+rVV10 relaxed it to zero stress. This record uses 2 of them.", "check_against_measurements": "We found no measured energy of solution or charge level to check these against. Ten ions' bonds in silica, two silicate glasses and As₂Se₃ were a mean of 3.7% from those in X-ray absorption, and mostly too long, which missed our mark of 3%. The measured ions have compensating charges nearby, which these lack, and six are in a glass of another composition.", "known_errors": "Cells scatter by a median 0.14 eV, and in 10 trials another seed's first search moved the stablest energy by a mean of 0.15 eV (each about 6% of a typical one), and at worst by 0.65 eV. In cells four times as large, 9 energies at charge +1 moved by a mean of 0.02 eV (about 1%), 16 at +2 by 0.10 eV (2%), and 10 at higher charges by 0.25 eV (5%), and at worst by 0.53 eV. About a tenth of charged sites have a potential that is centred away from the guest, and can be further off. VASP's r²SCAN, at the same structures, differed from 21 energies of solution by a mean of 0.04 eV (1.5%). A search twice as hard found a site over 0.1 eV lower for 16 of 81 charges, and ended that much higher for 3. Real films have rarer and deeper sites, and other defects, than a few small cells do, and their density may differ.", "film_alone": {"atoms_in_a_cell": {"Al": 28, "Hf": 14, "O": 70}, "density_g_per_cm3": 5.83, "r²SCAN_permittivity_at_Γ_as_a_median_of_three_cells": {"static": 13.56, "optical": 3.38}, "gap_at_Γ_eV": {"r²SCAN": 4.77, "r²SCAN+rVV10": 4.72, "PBEsol": 4.12, "HSE06": 5.89, "DD-PBE0": 7.15}}, "definitions": "An energy of solution is that of moving one atom from its own crystal (hcp Re, relaxed in each semilocal method on a dense mesh), or from the vacuum, to the lowest site found in a cell. Any electrons go to or from the middle of that method's gap. A real contact sets another Fermi level, and each eV higher adds the charge × 1 eV, so a negative energy needn't mean that the metal dissolves. A charge is the whole cell's, and needn't be the guest's oxidation state. Its images are corrected by Kumagai and Oba's scheme. Charges from 0 to +5 were tried. A learned potential relaxed over 100 starts in a cell, in its voids and its bonds, and at each charge r²SCAN relaxed the lowest few and some others. In cell 1 r²SCAN also started from low sites found there for Ga, In and Mg. In cell 2 r²SCAN also started from low sites found there for Ni, Ta and Au. The guest replaces no atom, so a slow reaction with the film could end lower. A charge has values only if r²SCAN leaves no loose electron, hole or spin in the film in at least half of the cells, though the film's own bonds may take up or give a pair of electrons. A level under 0 or over the gap lies in a band. Two of the film's atoms count as bonded up to 0.33 Å over their covalent radii's sum, unless both are Si, Ge, B or P and they share two or more N, O or C neighbours. A bond is listed as broken or made only if their distance also changes by over 0.5 Å, and a metal's contacts with metals, Si or Ge aren't listed.", "stablest_charge_at_mid-gap": {"r²SCAN": "+1", "PBEsol": "+1", "HSE06": "+4", "DD-PBE0": "+4"}, "its_mean_energy_of_solution_eV": {"from_its_crystal": {"r²SCAN": 3.46, "r²SCAN+rVV10": 3.33, "PBEsol": 3.61}, "from_the_free_atom": {"r²SCAN": -4.05, "r²SCAN+rVV10": -4.63, "PBEsol": -5.18, "HSE06": -4.32, "DD-PBE0": -4.61}}, "references'_moments_μB": {"the_free_atom": 5.0}, "mean_charge_levels_over_the_valence_edge_eV": {"r²SCAN": {"+5/+4": 1.2, "+4/+1": 2.35, "+1/0": 3.02}, "r²SCAN+rVV10": {"+5/+4": 1.2, "+4/+1": 2.33, "+1/0": 3.01}, "PBEsol": {"+5/+4": 1.03, "+4/+3": 1.91, "+3/+1": 2.02, "+1/0": 2.5}, "HSE06": {"+5/+4": 1.88, "+4/+2": 3.2, "+2/+1": 3.21, "+1/0": 3.88}, "DD-PBE0": {"+5/+4": 2.54, "+4/+2": 3.92, "+2/+1": 3.99, "+1/0": 4.64}}, "methods_agree_on": {"the_stablest_charge": false, "the_sign_from_its_crystal": true, "the_sign_from_the_free_atom": true}, "by_charge": {"0": {"mean_from_its_crystal_eV": {"r²SCAN": 4.09, "r²SCAN+rVV10": 3.97, "PBEsol": 4.05}, "mean_from_the_free_atom_eV": {"r²SCAN": -3.42, "r²SCAN+rVV10": -3.99, "PBEsol": -4.74, "HSE06": -2.6, "DD-PBE0": -2.43}, "r²SCAN_lowest_sites": {"cell 1": {"from_its_crystal_eV": 4.87, "film's_bonds_changed": {"broken": {"Hf–O": 1}, "made": {"Al–O": 1}}, "neighbours_Å": "O 2.09, O 2.12, O 2.16, O 2.19, Hf 2.58", "guest's_Bader_charge_e": 0.53, "cell's_moment_μB": 1.0, "guest's_Hirshfeld_moment_μB": 0.85, "highest_filled_level": {"over_the_film's_valence_edge_eV": 2.62, "share_on_the_guest": 0.55}, "lowest_empty_level": {"over_the_film's_valence_edge_eV": 3.64, "share_on_the_guest": 0.57}, "atoms_within_3.6_Å_of_the_guest_xyz": "O 1.66 1.00 -0.78; O -1.81 -0.95 0.57; O -0.87 1.56 -1.21; O 0.64 -2.01 0.57; Hf 1.12 0.78 2.19; Hf -2.01 0.59 1.96; Al 0.81 2.03 -2.11; O -0.01 -1.69 -2.54; Hf 1.59 -2.35 -1.38; Al -0.88 -2.97 0.87; Al -2.63 1.31 -1.55; O -0.54 1.64 2.92; O -2.96 1.63 0.41; O 3.13 -1.45 -0.37; Al -3.02 -1.69 -0.60"}, "cell 2": {"from_its_crystal_eV": 3.3, "film's_bonds_changed": {"broken": {"Al–O": 9, "Hf–O": 8}, "made": {"Al–O": 13, "Hf–O": 6}}, "neighbours_Å": "O 2.02, O 2.06, O 2.15, O 2.20, Hf 2.55", "guest's_Bader_charge_e": 0.56, "cell's_moment_μB": 1.0, "guest's_Hirshfeld_moment_μB": 0.89, "highest_filled_level": {"over_the_film's_valence_edge_eV": 2.88, "share_on_the_guest": 0.58}, "lowest_empty_level": {"over_the_film's_valence_edge_eV": 4.18, "share_on_the_guest": 0.56}, "atoms_within_3.6_Å_of_the_guest_xyz": "O 0.00 -1.83 0.87; O -1.02 0.78 1.61; O -0.39 2.08 -0.38; O 0.23 -1.32 -1.75; Hf 2.28 0.32 1.09; Hf 1.59 -2.41 -0.41; O 1.14 -0.27 2.78; Hf -2.34 1.98 0.45; Al 1.20 2.88 -0.24; O -3.26 -0.01 0.32; O 1.82 2.43 1.31; Al -0.72 2.65 -2.09; O 2.92 -1.68 1.09"}}}, "+1": {"mean_from_its_crystal_eV": {"r²SCAN": 3.46, "r²SCAN+rVV10": 3.33, "PBEsol": 3.61}, "mean_from_the_free_atom_eV": {"r²SCAN": -4.05, "r²SCAN+rVV10": -4.63, "PBEsol": -5.18, "HSE06": -3.53, "DD-PBE0": -3.5}, "r²SCAN_lowest_sites": {"cell 1": {"from_its_crystal_eV": 4.35, "charge_correction_in_that_eV": 0.13, "film's_bonds_changed": {"broken": {"Al–O": 1, "Hf–O": 1}}, "neighbours_Å": "O 2.06, O 2.06, O 2.08, O 2.14, Hf 2.71", "guest's_Bader_charge_e": 0.87, "cell's_moment_μB": 2.0, "guest's_Hirshfeld_moment_μB": 1.54, "highest_filled_level": {"over_the_film's_valence_edge_eV": 1.74, "share_on_the_guest": 0.56}, "lowest_empty_level": {"over_the_film's_valence_edge_eV": 3.23, "share_on_the_guest": 0.51}, "atoms_within_3.6_Å_of_the_guest_xyz": "O -0.82 1.51 -1.13; O -1.76 -0.82 0.69; O 1.67 1.08 -0.61; O 0.65 -1.93 0.67; Hf 1.23 0.85 2.26; O 0.00 -1.60 -2.43; Hf -2.03 0.73 2.08; Al 0.80 2.11 -2.00; Hf 1.62 -2.28 -1.30; Al -0.84 -2.94 0.98; Al -2.60 1.42 -1.45; O -0.47 1.66 2.91; Al -2.98 -1.59 -0.49; O 3.15 -1.37 -0.26; O -2.94 1.75 0.50; O -1.82 -2.98 -0.45; O 0.81 0.96 -3.32"}, "cell 2": {"from_its_crystal_eV": 2.57, "charge_correction_in_that_eV": 0.09, "film's_bonds_changed": {"broken": {"Al–O": 10, "Hf–O": 8}, "made": {"Al–O": 13, "Hf–O": 5}}, "neighbours_Å": "O 1.98, O 2.06, O 2.12, O 2.12, Hf 2.75", "guest's_Bader_charge_e": 0.9, "cell's_moment_μB": 2.0, "guest's_Hirshfeld_moment_μB": 1.65, "highest_filled_level": {"over_the_film's_valence_edge_eV": 2.25, "share_on_the_guest": 0.49}, "lowest_empty_level": {"over_the_film's_valence_edge_eV": 3.44, "share_on_the_guest": 0.55}, "atoms_within_3.6_Å_of_the_guest_xyz": "O 0.05 -1.78 0.87; O -0.97 0.80 1.63; O -0.28 2.06 -0.40; O 0.21 -1.20 -1.74; Hf 2.46 0.36 1.18; Hf 1.66 -2.34 -0.44; O 1.22 -0.22 2.71; Hf -2.27 2.01 0.45; O -3.19 -0.01 0.31; Al 1.26 2.97 -0.25; O 1.90 2.46 1.28; Al -0.65 2.68 -2.10; Al -1.03 -2.59 -2.25; O 3.04 -1.61 1.05"}}}, "+2": {"mean_from_its_crystal_eV": {"r²SCAN": 3.51, "r²SCAN+rVV10": 3.36, "PBEsol": 3.97}, "mean_from_the_free_atom_eV": {"r²SCAN": -3.99, "r²SCAN+rVV10": -4.6, "PBEsol": -4.82, "HSE06": -3.8, "DD-PBE0": -3.91}, "r²SCAN_lowest_sites": {"cell 1": {"charge_correction_in_that_eV": 0.44, "film's_bonds_changed": {"broken": {"Al–O": 9, "Hf–O": 2}, "made": {"Al–O": 5, "Hf–O": 5}}, "neighbours_Å": "O 2.08, O 2.11, O 2.12, O 2.15, O 2.72, O 2.74, Al 2.86", "guest's_Bader_charge_e": 1.22, "cell's_moment_μB": 3.0, "guest's_Hirshfeld_moment_μB": 2.5, "highest_filled_level": {"over_the_film's_valence_edge_eV": 1.83, "share_on_the_guest": 0.59}, "lowest_empty_level": {"over_the_film's_valence_edge_eV": 3.54, "share_on_the_guest": 0.73}, "atoms_within_3.6_Å_of_the_guest_xyz": "O -1.18 0.12 1.70; O 1.35 0.18 -1.61; O 1.82 0.99 0.46; O -1.93 -0.73 -0.61; O -1.82 2.00 0.35; O 2.17 -1.49 0.76; Al 0.77 -2.48 1.19; Al 1.62 2.11 -1.18; Al 2.90 -0.27 -0.43; Al -2.84 0.49 0.77; Al -1.21 2.05 2.05; Al -1.75 -2.57 -0.50; O -0.02 -3.15 -0.22; O 0.03 2.83 -1.59; O 0.52 2.39 2.15; Al -1.65 2.53 -1.29; Al -1.01 -0.87 3.17; Al 1.39 -0.69 -3.14; O -2.22 1.28 -2.41"}, "cell 2": {"from_its_crystal_eV": 2.42, "charge_correction_in_that_eV": 0.44, "film's_bonds_changed": {"broken": {"Al–O": 10, "Hf–O": 8}, "made": {"Al–O": 13, "Hf–O": 5}}, "neighbours_Å": "O 1.94, O 2.01, O 2.08, O 2.09, Hf 2.97", "guest's_Bader_charge_e": 1.27, "cell's_moment_μB": 3.0, "guest's_Hirshfeld_moment_μB": 2.3, "highest_filled_level": {"over_the_film's_valence_edge_eV": 1.09, "share_on_the_guest": 0.62}, "lowest_empty_level": {"over_the_film's_valence_edge_eV": 2.84, "share_on_the_guest": 0.48}, "atoms_within_3.6_Å_of_the_guest_xyz": "O 0.20 -1.76 0.79; O -0.92 0.83 1.58; O 0.29 -1.13 -1.73; O -0.18 2.03 -0.46; O 1.30 -0.19 2.61; Hf 2.69 0.40 1.21; Hf 1.80 -2.37 -0.50; Hf -2.22 2.04 0.40; O -3.11 0.00 0.27; Al 1.35 2.98 -0.29; O 1.96 2.42 1.24; Al -0.55 2.69 -2.15; Al -0.93 -2.56 -2.28; O -2.23 2.25 -1.70"}}}, "+3": {"mean_from_its_crystal_eV": {"r²SCAN": 3.61, "r²SCAN+rVV10": 3.46, "PBEsol": 3.69}, "mean_from_the_free_atom_eV": {"r²SCAN": -3.9, "r²SCAN+rVV10": -4.5, "PBEsol": -5.1, "HSE06": -3.99, "DD-PBE0": -4.13}, "r²SCAN_lowest_sites": {"cell 1": {"from_its_crystal_eV": 3.98, "charge_correction_in_that_eV": 0.74, "film's_bonds_changed": {"broken": {"Al–O": 11, "Hf–O": 4}, "made": {"Al–O": 3, "Hf–O": 3}}, "neighbours_Å": "O 1.94, O 2.02, O 2.05, O 2.06, O 2.23, O 2.24, O 2.42", "guest's_Bader_charge_e": 1.7, "cell's_moment_μB": 0, "highest_filled_level": {"over_the_film's_valence_edge_eV": 2.04, "share_on_the_guest": 0.64}, "lowest_empty_level": {"over_the_film's_valence_edge_eV": 3.7, "share_on_the_guest": 0.49}, "atoms_within_3.6_Å_of_the_guest_xyz": "O -1.54 1.18 0.07; O 1.08 -0.99 1.38; O 1.73 0.30 -1.05; O 0.38 -1.85 -0.83; O -1.40 -1.47 0.92; O 0.70 1.88 0.98; O -0.50 0.31 -2.35; Al -0.74 -1.43 -2.18; Hf 0.60 0.60 2.57; Al 0.03 -2.51 1.09; Al 2.26 -1.53 -0.76; Al -0.84 2.82 0.51; Al 1.15 0.97 -2.74; Al -3.28 1.21 0.09; Hf 2.14 2.82 -0.30"}, "cell 2": {"from_its_crystal_eV": 3.23, "charge_correction_in_that_eV": 0.99, "film's_bonds_changed": {"broken": {"Al–O": 10, "Hf–O": 8}, "made": {"Al–O": 13, "Hf–O": 5}}, "neighbours_Å": "O 1.91, O 1.99, O 2.00, O 2.12, O 2.17", "guest's_Bader_charge_e": 1.65, "cell's_moment_μB": 2.0, "guest's_Hirshfeld_moment_μB": 1.52, "highest_filled_level": {"over_the_film's_valence_edge_eV": 0.64, "share_on_the_guest": 0.59}, "lowest_empty_level": {"over_the_film's_valence_edge_eV": 2.33, "share_on_the_guest": 0.54}, "atoms_within_3.6_Å_of_the_guest_xyz": "O 0.08 -1.85 0.46; O -1.12 0.94 1.35; O 0.08 -0.81 -1.83; O -0.26 1.98 -0.72; O 0.99 -0.12 1.92; Hf 2.76 0.48 0.85; Hf 1.77 -2.32 -0.80; Hf -2.34 2.10 0.09; O -3.21 0.06 -0.03; O 1.90 2.47 0.94; Al 1.23 3.02 -0.56; Hf 0.95 -2.28 2.39; Hf -0.60 0.48 3.35; O 3.15 -1.49 0.61"}}}, "+4": {"mean_from_its_crystal_eV": {"r²SCAN": 3.56, "r²SCAN+rVV10": 3.41, "PBEsol": 3.84}, "mean_from_the_free_atom_eV": {"r²SCAN": -3.94, "r²SCAN+rVV10": -4.55, "PBEsol": -4.95, "HSE06": -4.32, "DD-PBE0": -4.61}, "r²SCAN_lowest_sites": {"cell 1": {"from_its_crystal_eV": 4.35, "charge_correction_in_that_eV": 1.58, "film's_bonds_changed": {"broken": {"Al–O": 11, "Hf–O": 4}, "made": {"Al–O": 3, "Hf–O": 3}}, "neighbours_Å": "O 1.89, O 1.96, O 1.99, O 2.05, O 2.15, O 2.20, O 2.41", "guest's_Bader_charge_e": 2.1, "cell's_moment_μB": 1.0, "guest's_Hirshfeld_moment_μB": 0.74, "highest_filled_level": {"over_the_film's_valence_edge_eV": 0.81, "share_on_the_guest": 0.53}, "lowest_empty_level": {"over_the_film's_valence_edge_eV": 2.07, "share_on_the_guest": 0.62}, "atoms_within_3.6_Å_of_the_guest_xyz": "O -1.52 1.12 0.11; O 1.06 -0.93 1.37; O 1.68 0.30 -1.02; O 0.38 -1.82 -0.84; O -1.38 -1.41 0.86; O 0.73 1.85 0.95; O -0.48 0.34 -2.33; Al 0.04 -2.50 1.07; Al -0.67 -1.42 -2.28; Hf 0.68 0.66 2.62; Al 2.29 -1.54 -0.78; Al -0.82 2.81 0.51; Al 1.17 1.01 -2.74; Al -3.27 1.36 0.07"}, "cell 2": {"from_its_crystal_eV": 2.78, "charge_correction_in_that_eV": 1.4, "film's_bonds_changed": {"broken": {"Al–O": 11, "Hf–O": 15}, "made": {"Al–O": 8, "Hf–O": 13}}, "neighbours_Å": "O 1.97, O 1.99, O 1.99, O 2.00, O 2.02, O 2.27", "guest's_Bader_charge_e": 2.25, "cell's_moment_μB": 3.0, "guest's_Hirshfeld_moment_μB": 2.21, "highest_filled_level": {"over_the_film's_valence_edge_eV": 1.04, "share_on_the_guest": 0.56}, "lowest_empty_level": {"over_the_film's_valence_edge_eV": 2.99, "share_on_the_guest": 0.6}, "atoms_within_3.6_Å_of_the_guest_xyz": "O -1.89 -0.43 0.37; O -0.76 1.10 -1.47; O 0.04 -1.60 -1.19; O -0.42 1.40 1.37; O 1.87 0.74 -0.20; O -0.06 -1.17 1.94; Al -1.48 0.15 2.15; Al 2.36 0.33 -1.80; Hf -1.87 -2.18 -0.89; Al -1.00 2.98 0.85; O 2.40 0.49 2.32; O 2.39 -1.40 -2.06; O -2.67 -0.87 -2.13; Al -0.24 1.75 -3.07; Hf -2.93 1.17 -1.66; O 1.47 1.07 -3.07; Al 3.39 0.81 0.87"}}}, "+5": {"mean_from_its_crystal_eV": {"r²SCAN": 4.75, "r²SCAN+rVV10": 4.58, "PBEsol": 4.87}, "mean_from_the_free_atom_eV": {"r²SCAN": -2.75, "r²SCAN+rVV10": -3.38, "PBEsol": -3.92, "HSE06": -3.25, "DD-PBE0": -3.58}, "r²SCAN_lowest_sites": {"cell 1": {"from_its_crystal_eV": 5.35, "charge_correction_in_that_eV": 2.76, "film's_bonds_changed": {"broken": {"Al–O": 14, "Hf–O": 3}, "made": {"Al–O": 5, "Hf–O": 4}}, "neighbours_Å": "O 1.90, O 1.96, O 1.97, O 1.97, O 2.08, O 2.17, O 2.22", "guest's_Bader_charge_e": 2.54, "cell's_moment_μB": 2.0, "guest's_Hirshfeld_moment_μB": 1.42, "highest_filled_level": {"over_the_film's_valence_edge_eV": -0.05, "share_on_the_guest": 0.5}, "lowest_empty_level": {"over_the_film's_valence_edge_eV": 1.63, "share_on_the_guest": 0.59}, "atoms_within_3.6_Å_of_the_guest_xyz": "O -1.48 1.15 0.29; O 0.53 -1.76 -0.67; O 0.99 -0.77 1.51; O 1.73 0.40 -0.87; O -1.32 -1.39 0.83; O -0.47 0.48 -2.06; O 0.73 1.79 1.08; Al 0.13 -2.44 1.15; Al 2.35 -1.46 -0.61; Al 1.21 1.13 -2.53; Al -0.75 2.85 0.69; Hf 0.74 0.72 2.85; Al -0.88 -1.08 -2.87"}, "cell 2": {"from_its_crystal_eV": 4.16, "charge_correction_in_that_eV": 2.42, "film's_bonds_changed": {"broken": {"Al–O": 11, "Hf–O": 15}, "made": {"Al–O": 8, "Hf–O": 13}}, "neighbours_Å": "O 1.90, O 1.91, O 1.93, O 1.96, O 1.97, O 2.23", "guest's_Bader_charge_e": 2.59, "cell's_moment_μB": 2.0, "guest's_Hirshfeld_moment_μB": 1.45, "highest_filled_level": {"over_the_film's_valence_edge_eV": 0.14, "share_on_the_guest": 0.53}, "lowest_empty_level": {"over_the_film's_valence_edge_eV": 1.04, "share_on_the_guest": 0.55}, "atoms_within_3.6_Å_of_the_guest_xyz": "O -1.82 -0.41 0.35; O 0.07 -1.57 -1.08; O 1.82 0.60 -0.18; O -0.42 1.41 1.30; O -0.73 1.10 -1.46; O -0.03 -1.12 1.93; Al -1.45 0.17 2.18; Al 2.39 0.34 -1.82; Hf -1.90 -2.20 -0.89; Al -0.99 3.02 0.86; O 2.40 0.50 2.32; O 2.39 -1.40 -2.05; O -2.63 -0.85 -2.12; Al -0.22 1.77 -3.07; O 1.49 1.10 -3.04; Hf -2.93 1.20 -1.67"}}}}, "doubts": ["The cells are too small for a higher charge, which may be stabler.", "Some of these results are doubtful; see the notes after them."], "notes_on_the_results": {"doubts": ["At charge +2 in cell 1, the film ends 1.19 eV lower in r²SCAN once the guest is taken out again, and that gain isn't counted.", "At charge +3 in cell 1, the program questions the state or energy in HSE06 (unconfirmed_nonmagnetic_state).", "At charge +3 in cell 1, the film ends 0.95 eV lower in r²SCAN once the guest is taken out again, and that gain isn't counted.", "At charge +4 in cell 1, the film ends 0.95 eV lower in r²SCAN once the guest is taken out again, and that gain isn't counted.", "At charge +5 in cell 1, the film ends 0.63 eV lower in r²SCAN once the guest is taken out again, and that gain isn't counted."]}, "run_times": ["the guest's starting places, by geometry alone, 2 runs: 7 s each on 4 vCPUs (AMD EPYC 9755).", "relaxations with a learned potential, and not DFT, 24 runs (113 atoms): 7 to 20 s each on one shared H100.", "relaxations at each charge, in r²SCAN at the searches' cutoff, in our DFT code, 2 runs (113 atoms): 379 to 413 s each on one H100.", "relaxations at each charge, in r²SCAN at the searches' cutoff, in our DFT code, 12 runs (113 atoms): 1,274 to 4,463 s each on 4 vCPUs (AMD EPYC 9755).", "relaxations of the film with the guest taken out, in r²SCAN at the searches' cutoff, in our DFT code, 12 runs (112 atoms): 183 to 1,407 s each on 4 vCPUs (AMD EPYC 9755).", "single points in r²SCAN, with the search for lower states, in our DFT code, 12 runs (112 atoms): 85 to 463 s each on 8 vCPUs (AMD EPYC 9755).", "single points in r²SCAN, then r²SCAN+rVV10, then PBEsol, with the search for lower states, in our DFT code, 14 runs (112 to 113 atoms): 82 to 731 s each on 8 vCPUs (AMD EPYC, AMD EPYC 9755).", "single points in HSE06, then DD-PBE0, with the search for lower states, in our DFT code, 2 runs (112 atoms): 20 to 22 s each on one H200.", "single points in HSE06, then DD-PBE0, with the search for lower states, in our DFT code, 12 runs (113 atoms): 32 to 62 s each on one H100.", "the free atom in r²SCAN, in our DFT code (1 atoms): 25 s on 8 vCPUs (AMD EPYC).", "the free atom in r²SCAN+rVV10, in our DFT code (1 atoms): 38 s on 8 vCPUs (AMD EPYC).", "the free atom in PBEsol, in our DFT code (1 atoms): 18 s on 8 vCPUs (AMD EPYC).", "the free atom in HSE06, in our DFT code (1 atoms): 29 s on 8 vCPUs (AMD EPYC).", "the free atom in DD-PBE0, in our DFT code (1 atoms): 32 s on 8 vCPUs (AMD EPYC 9755).", "the guest's own crystal, relaxed in r²SCAN, in our DFT code (2 atoms): 18 s on 8 vCPUs (AMD EPYC).", "the guest's own crystal, relaxed in r²SCAN+rVV10, in our DFT code (2 atoms): 19 s on 8 vCPUs (AMD EPYC).", "the guest's own crystal, relaxed in PBEsol, in our DFT code (2 atoms): 13 s on 8 vCPUs (AMD EPYC)."]}